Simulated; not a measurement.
{"series": "dissociative adsorption, as the crystal changes (reaction: Si₃H₈(g) → Si₃H₇* + H*; face: (001)-2×1; cover of the other sites: none; site: the two atoms of one dimer)", "what_changes": "the crystal", "about": "These values are gathered from the members' own records, and the series may have further members that aren't given here. A pair of members is compared in the methods that have both. The methods disagree on it if two put it in opposite orders, each by more than any stated margin, and it's otherwise too close to tell if one is within that margin. Signs are counted likewise. A percentage is null where the mean size is within the margin. Agreement between methods doesn't show that they're right.", "quantities": [{"quantity": "the barrier from the lowest earlier minimum on the surface to the saddle, in eV"}, {"quantity": "the largest rise on the whole way from the reactants to the products, any desorption included, in eV"}, {"quantity": "the saddle's energy from the gas, in eV"}, {"quantity": "the adsorption energy, in eV", "methods_and_checks": ["Plane-wave PAW DFT on slabs in the DFT code, with no zero-point terms. A learned potential proposed the structures, r²SCAN+rVV10 converged them, and any other method is a single point on those. This sort of step missed our check against measurements. Against 3 measured activation energies of hydrides' and HCl's sticking on Si(001) and Ge(001), with zero-point terms added and the lowest of our mechanisms for each, r²SCAN+rVV10 was off by 0.33 eV on average (98% of their mean size), and too low in each. On the same structures the error was 0.26 eV (77%) in HSE06-D3(BJ), 0.21 eV (62%) in rev-vdW-DF2, 0.19 eV (57%) in RPBE. An apparent activation energy of sticking is only a rough measure of the saddle's energy from the gas. RPBE has no dispersion term, so can put a state that dispersion binds, as it does a large adsorbed molecule, far too high. The methods' agreement is therefore also counted without it."], "members": [{"member": "Ge, at the two atoms of one dimer (bare Ge and bare Ge)", "r²SCAN+rVV10": -0.75, "HSE06-D3(BJ)": -1.07, "rev-vdW-DF2": -0.63, "RPBE": 0.49}, {"member": "Si, at the two atoms of one dimer (bare Si and bare Si)", "note": "Its own record lists a doubt.", "r²SCAN+rVV10": -0.78, "HSE06-D3(BJ)": -1.05, "rev-vdW-DF2": -0.78, "RPBE": 0.19}], "agreement": {"margin": 0.03, "all methods but RPBE": {"on_each_member's_sign": {"agree": 2, "disagree": 0}, "on_each_pair's_order": {"agree": 0, "disagree": 0, "too_close_to_tell": 1}}, "all methods": {"on_each_member's_sign": {"agree": 0, "disagree": 2}, "on_each_pair's_order": {"agree": 0, "disagree": 0, "too_close_to_tell": 1}}, "HSE06-D3(BJ) against r²SCAN+rVV10": {"on_each_member's_sign": {"agree": 2, "disagree": 0}, "on_each_pair's_order": {"agree": 0, "disagree": 0, "too_close_to_tell": 1}, "mean_difference": -0.295, "mean_absolute_difference_as_percent_of_the_mean_size": 38.6, "mean_absolute_difference_in_changes_between_members_as_percent_of_their_mean_size": 166.7}, "rev-vdW-DF2 against r²SCAN+rVV10": {"on_each_member's_sign": {"agree": 2, "disagree": 0}, "on_each_pair's_order": {"agree": 0, "disagree": 0, "too_close_to_tell": 1}, "mean_difference": 0.06, "mean_absolute_difference_as_percent_of_the_mean_size": 7.8, "mean_absolute_difference_in_changes_between_members_as_percent_of_their_mean_size": 400.0}, "RPBE against r²SCAN+rVV10": {"on_each_member's_sign": {"agree": 0, "disagree": 2}, "on_each_pair's_order": {"agree": 0, "disagree": 0, "too_close_to_tell": 1}, "mean_difference": 1.1, "mean_absolute_difference_as_percent_of_the_mean_size": 144.4, "mean_absolute_difference_in_changes_between_members_as_percent_of_their_mean_size": 900.0}}}, {"quantity": "the reaction energy, in eV", "methods_and_checks": ["Plane-wave PAW DFT on slabs in the DFT code, with no zero-point terms. A learned potential proposed the structures, r²SCAN+rVV10 converged them, and any other method is a single point on those. This sort of step missed our check against measurements. Against 3 measured activation energies of hydrides' and HCl's sticking on Si(001) and Ge(001), with zero-point terms added and the lowest of our mechanisms for each, r²SCAN+rVV10 was off by 0.33 eV on average (98% of their mean size), and too low in each. On the same structures the error was 0.26 eV (77%) in HSE06-D3(BJ), 0.21 eV (62%) in rev-vdW-DF2, 0.19 eV (57%) in RPBE. An apparent activation energy of sticking is only a rough measure of the saddle's energy from the gas. RPBE has no dispersion term, so can put a state that dispersion binds, as it does a large adsorbed molecule, far too high. The methods' agreement is therefore also counted without it."], "members": [{"member": "Ge, at the two atoms of one dimer (bare Ge and bare Ge)", "r²SCAN+rVV10": -1.97, "HSE06-D3(BJ)": -2.17, "rev-vdW-DF2": -1.53, "RPBE": -0.64}, {"member": "Si, at the two atoms of one dimer (bare Si and bare Si)", "note": "Its own record lists a doubt.", "r²SCAN+rVV10": -2.69, "HSE06-D3(BJ)": -2.86, "rev-vdW-DF2": -2.45, "RPBE": -1.66}], "agreement": {"margin": 0.03, "all methods but RPBE": {"on_each_member's_sign": {"agree": 2, "disagree": 0}, "on_each_pair's_order": {"agree": 1, "disagree": 0}}, "all methods": {"on_each_member's_sign": {"agree": 2, "disagree": 0}, "on_each_pair's_order": {"agree": 1, "disagree": 0}}, "HSE06-D3(BJ) against r²SCAN+rVV10": {"on_each_member's_sign": {"agree": 2, "disagree": 0}, "on_each_pair's_order": {"agree": 1, "disagree": 0}, "mean_difference": -0.185, "mean_absolute_difference_as_percent_of_the_mean_size": 7.9, "mean_absolute_difference_in_changes_between_members_as_percent_of_their_mean_size": 4.2}, "rev-vdW-DF2 against r²SCAN+rVV10": {"on_each_member's_sign": {"agree": 2, "disagree": 0}, "on_each_pair's_order": {"agree": 1, "disagree": 0}, "mean_difference": 0.34, "mean_absolute_difference_as_percent_of_the_mean_size": 14.6, "mean_absolute_difference_in_changes_between_members_as_percent_of_their_mean_size": 27.8}, "RPBE against r²SCAN+rVV10": {"on_each_member's_sign": {"agree": 2, "disagree": 0}, "on_each_pair's_order": {"agree": 1, "disagree": 0}, "mean_difference": 1.18, "mean_absolute_difference_as_percent_of_the_mean_size": 50.6, "mean_absolute_difference_in_changes_between_members_as_percent_of_their_mean_size": 41.7}}}]}